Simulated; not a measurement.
{"formula": "TiAl3", "space_group": "P6_3/mmc", "property": "Bader charges", "method": {"name": "r²SCAN, with Bader's analysis of the density", "program": "our DFT code", "known_error": "In our tests on over 100 crystals, our DFT code's and VASP's mean charges of an element differed by 0.01 e in the median, and by about 0.3 e at most, in perchlorates, where our DFT code's match a calculation with all the electrons."}, "notes": ["A Bader charge is not an oxidation state: in a salt it's usually smaller, and in an alloy it also counts how the atoms share the space.", "Our own script averages the atoms' charges, and gives any maximum of the density on a bond between two like atoms of a non-metal or metalloid to those atoms.", "Electrons between the atoms, as in an electride, count as an atom's unless the density has a maximum there."], "caution": "The crystal's structure or ground state is in some doubt; see the notes after the results.", "values": {"mean_charges_e": {"Ti": 0.85, "Al": -0.28}, "mean_basin_volumes_Å3": {"Ti": 12.4, "Al": 16.7}}, "structure": {"cell": {"a": 5.545, "c": 4.681}, "sites": [["Ti", "2c", "1/3", "2/3", 0.25], ["Al", "6h", 0.8345, 0.669, 0.25]], "relaxed_in": "r²SCAN", "starting_structure": "a calculated one from the Open Quantum Materials Database"}, "ground_state": {"method": "r²SCAN", "program": "our DFT code", "energy_above_hull_meV_per_atom": 90, "magnetic_order": "none"}, "notes_on_the_results": {"notes": ["The remaining notes are on the crystal's structure and ground state.", "The crystal lies 90 meV per atom above another structure of this formula, in space group I4/mmm."]}, "run_times": {"this_property": ["Our DFT code, r²SCAN single point with Bader charges (8 atoms, 891 k-points): 13 s on 4 vCPUs (AMD EPYC)."]}}